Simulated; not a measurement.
{"material": "amorphous SiO₂/largely crystalline HfO₂ with an oxide layer of 50% Sc and 50% Ta, at 10.9×10¹⁴ cations/cm²", "family": "thinner and thicker dipole layers between amorphous silica and largely crystalline hafnia", "design": {"dopant": "Ta", "codopant": "Sc", "share": 50, "cations": 12}, "added_cations_1e14_per_cm2": {"Sc": 5.44, "Ta": 5.44}, "method": "Learned potentials made this structure. NEP89 quenched the two films, and PET-MAD relaxed them, and then, with every mass set to 25 u, melted the middle of the stack at 5000 K, held it at 3200 K for 4.5 ps, cooled it to 1400 K in 9 ps and then to 100 K, and relaxed it. r²SCAN at 500 eV (PAW, Γ point, dipole correction) then relaxed it for up to 12 steps, towards 0.12 eV/Å. Atoms tagged 0 stayed where the potentials put them, and those tagged 2 moved as one body. The undoped stacks' and crystalline oxides' values were calculated beforehand in the DFT code, with the same PAW files. A threshold shift is the vacuum step of a blank, which is the same stack with a layer of HfO₂, less this stack's. The blank's layer has as many cations as this one. What HSE06 adds to the blank is taken from a blank with eight. No cell was tested for whether bonds still join the silica to the hafnia.", "check_against_measurements": "At this dose the method failed its check. With La, Al and Y, mean shifts from the blank were 0.37 V off, where predicting no shift gives 0.29, though the three came out in the measured order. From the stack with no layer, which wasn't the check's zero, they were 0.20 V off. The measured values were interpolated or scaled from other doses, and the other elements and quantities are unchecked at this one. Measured with Sc alone, in other stacks: −0.05 V for a whole film of its oxide, with fixed charge taken out (Adachi et al., ECS Transactions 11(4), 157, 2007). Measured with Ta alone, in other stacks: about +0.1 V from a cap of unknown dose (Sato et al., VLSI Symposium 2008).", "limits": "There is no silicon channel, gate metal or fixed charge, and the layer was put at the interface by hand. The potentials have no explicit long-range electrostatics. PET-MAD's energies favour large dipoles more than r²SCAN's do, so it probably exaggerates differences between layers. The slab's free faces can set its gap. The melt's height is fixed by an assumed volume for each oxide, which the added thickness mostly repeats.", "note": "This is one small glass. Its step scatters from glass to glass by 0.6 to 1.2 V, depending on the layer, so only the mean of many is a prediction. A state's shares are as the DFT code divides it among the atoms, and another division would give other shares.", "zero_of_the_shifts": "The blank only adds HfO₂ to HfO₂, which should shift nothing, yet its vacuum step lies 0.41 ± 0.05 V from that of the stack with no layer, for an unknown cause. So the zero of these shifts is unsure by about that much, and those from the blank were mostly more negative than the measured ones. This layer's mean shift is negative from the blank and positive from the stack with no layer, so the calculation doesn't show which way it moves a threshold.", "threshold_shift_of_all_cells_V": {"mean": -0.111, "standard_error": 0.075, "cells": 128, "mean_from_the_stack_with_no_layer": 0.299}, "r2SCAN": {"vacuum_step_hafnia_less_silica_eV": 0.304, "slab_gap_eV": 3.454, "highest_filled_state_shares": {"O": 0.94, "Si": 0.0, "Hf": 0.01, "Ta": 0.02, "Sc": 0.03}, "lowest_empty_state_shares": {"O": 0.37, "Si": 0.06, "Hf": 0.0, "Ta": 0.57, "Sc": 0.0}, "threshold_shift_V": -2.164, "largest_force_left_eV_per_angstrom": 0.105, "dopants": {"Sc": {"effective_coordination_number": 4.68, "oxygen_bond_angstrom": 2.055, "share_of_its_oxygens_on_Si": 0.15, "share_of_its_oxygens_on_Hf": 0.59}, "Ta": {"effective_coordination_number": 4.61, "oxygen_bond_angstrom": 1.907, "share_of_its_oxygens_on_Si": 0.32, "share_of_its_oxygens_on_Hf": 0.43}}, "Si_O_Si_bridges": 41, "oxygens_on_one_Si": 13, "O_O_bonds": 0}, "structure_from_the_learned_potentials": {"cell_angstrom": [10.5, 10.5, 31.0], "elements": "O Si O O O O Si O O O Si O O Si O O Si Si Si O O Si O O O Si Si O Si O O O Si O O Si Si O O Si O Si O Si O O O O Si Si O O Si O O Si O O Si O O O O O O O Si O O O Si O O O Hf O O O O O Hf O O Hf O O Hf O O O Hf O O O Hf O O O Hf O Hf O O O O O O O O O O O Hf O O Hf Hf Hf O O Hf O O Hf Hf Hf Hf Hf Hf Hf O O O Hf Hf Hf O O O O O O Hf O Ta O Ta O O O O O O Sc O O O Ta O Sc O O O O Ta Sc O Sc Sc O O O O Ta O O O Ta O Sc", "tags": "010010001011001101110100101100110100100110001000000100100001011101101111112212221112112212212112212111222112122222112122222121222111111121111212111111111111111111111111111111111111", "positions_angstrom": [[7.891, 5.193, 6.551], [9.268, 1.934, 10.8], [6.822, 0.282, 8.281], [1.609, 0.13, 8.232], [1.995, 1.495, 10.44], [0.536, 1.276, 6.11], [8.693, 3.921, 7.216], [8.406, 7.182, 8.253], [3.71, 9.248, 12.101], [0.491, 7.145, 8.145], [8.992, 4.717, 10.3], [7.827, 1.844, 10.058], [2.058, 3.404, 5.602], [9.74, 7.282, 9.191], [9.92, 6.012, 10.177], [6.868, 8.639, 10.056], [4.563, 2.6, 8.49], [1.551, 6.696, 13.377], [2.746, 2.479, 16.435], [7.593, 5.227, 10.958], [5.439, 8.671, 7.985], [9.824, 8.197, 11.95], [3.94, 5.146, 5.463], [1.858, 6.798, 5.872], [1.533, 5.202, 13.984], [4.308, 0.776, 6.161], [1.662, 3.584, 13.726], [0.179, 6.945, 12.564], [6.03, 9.64, 9.135], [7.02, 7.79, 6.078], [3.599, 1.15, 16.714], [4.012, 1.372, 12.089], [7.302, 1.797, 8.547], [9.889, 8.465, 10.283], [4.41, 7.724, 5.717], [0.564, 7.515, 6.549], [3.812, 7.712, 11.671], [9.622, 7.086, 5.921], [4.414, 2.258, 5.413], [3.092, 2.376, 11.221], [10.298, 9.459, 12.741], [1.221, 1.483, 9.034], [6.127, 2.892, 8.588], [3.434, 6.524, 6.199], [2.619, 2.961, 14.886], [3.928, 3.719, 7.536], [5.436, 10.142, 5.804], [4.317, 1.161, 7.753], [8.194, 6.815, 6.672], [3.628, 3.622, 5.947], [8.135, 2.38, 7.263], [2.394, 6.293, 17.205], [0.884, 2.815, 6.531], [3.536, 6.479, 7.809], [10.189, 1.419, 9.539], [1.424, 10.497, 6.61], [8.848, 4.271, 8.776], [2.868, 0.084, 5.873], [5.616, 8.594, 6.368], [9.64, 3.512, 11.111], [0.703, 9.109, 6.291], [2.741, 6.727, 12.259], [2.428, 3.409, 12.26], [4.972, 10.378, 10.099], [10.112, 3.799, 6.442], [3.983, 2.931, 9.974], [4.531, 7.041, 8.902], [1.507, 2.741, 8.047], [3.686, 7.75, 10.032], [5.301, 7.102, 12.02], [4.705, 10.484, 11.716], [5.832, 6.315, 9.358], [0.208, 2.897, 13.797], [7.005, 3.31, 20.909], [10.117, 0.663, 24.058], [8.37, 10.047, 23.771], [7.668, 8.313, 19.643], [6.618, 9.725, 25.583], [8.368, 7.323, 23.579], [8.365, 2.074, 23.572], [10.274, 4.975, 20.068], [3.277, 6.208, 21.88], [10.012, 3.429, 21.507], [4.866, 8.578, 25.16], [8.287, 5.88, 20.0], [9.971, 8.625, 21.211], [1.366, 8.579, 25.164], [1.366, 4.801, 23.774], [4.79, 8.901, 19.963], [4.866, 10.048, 23.768], [8.366, 3.324, 25.158], [3.203, 0.914, 21.903], [8.367, 4.798, 23.771], [9.958, 8.759, 18.332], [8.2, 7.372, 21.466], [3.118, 2.032, 25.527], [3.121, 7.283, 25.536], [10.275, 0.902, 21.921], [6.617, 5.912, 24.062], [3.066, 8.746, 21.834], [10.271, 10.195, 19.795], [7.254, 5.936, 17.633], [4.864, 4.8, 23.772], [6.613, 7.284, 25.531], [6.616, 2.033, 25.525], [6.334, 0.593, 15.949], [10.114, 6.224, 18.255], [4.863, 7.325, 23.576], [3.095, 3.38, 21.817], [4.864, 2.074, 23.571], [10.113, 2.031, 25.53], [1.366, 10.049, 23.771], [3.116, 0.663, 24.056], [1.363, 7.327, 23.581], [1.436, 3.772, 19.903], [8.471, 2.088, 21.496], [8.368, 8.577, 25.162], [3.158, 10.14, 20.348], [3.115, 9.725, 25.584], [1.363, 2.076, 23.574], [4.865, 3.324, 25.157], [10.118, 9.724, 25.587], [10.114, 7.282, 25.54], [1.295, 7.642, 21.486], [10.116, 5.914, 24.065], [1.34, 2.334, 21.417], [1.365, 3.327, 25.16], [6.618, 0.661, 24.056], [3.115, 5.915, 24.064], [6.535, 10.1, 20.236], [1.603, 8.908, 19.792], [6.622, 8.746, 21.831], [4.763, 5.903, 18.93], [6.576, 4.514, 19.276], [4.888, 7.586, 21.554], [4.887, 2.351, 21.412], [6.616, 4.473, 25.585], [6.505, 0.968, 21.911], [9.154, 1.26, 12.204], [1.474, 6.332, 19.971], [6.453, 6.21, 21.877], [10.116, 4.472, 25.587], [8.188, 10.44, 16.771], [3.114, 4.473, 25.587], [6.872, 6.979, 11.051], [6.079, 10.368, 12.544], [6.244, 9.901, 14.401], [8.235, 10.148, 14.669], [4.293, 9.841, 14.728], [3.641, 3.652, 17.183], [4.78, 3.793, 20.038], [1.31, 2.423, 17.181], [6.39, 8.119, 14.499], [1.208, 7.608, 18.202], [5.006, 6.068, 15.819], [4.817, 0.988, 19.809], [1.46, 0.914, 19.92], [4.014, 5.51, 17.234], [1.213, 0.191, 14.879], [6.962, 6.519, 15.596], [2.258, 9.003, 17.061], [1.93, 7.863, 14.448], [6.406, 3.158, 17.921], [9.272, 3.49, 18.941], [8.507, 7.262, 18.265], [5.423, 1.473, 17.621], [8.42, 0.473, 20.29], [9.025, 3.713, 14.705], [3.096, 4.822, 20.405], [9.635, 0.774, 18.014], [6.801, 0.063, 18.251], [8.002, 8.277, 16.704], [7.814, 5.186, 14.516], [2.512, 9.481, 15.323], [8.897, 1.889, 15.891], [8.245, 7.685, 12.097], [9.896, 4.222, 16.327], [9.964, 2.68, 17.376], [10.138, 6.168, 21.884], [9.936, 0.53, 13.83]]}, "structure_after_r2SCAN": {"cell_angstrom": [10.5, 10.5, 31.0], "elements": "O Si O O O O Si O O O Si O O Si O O Si Si Si O O Si O O O Si Si O Si O O O Si O O Si Si O O Si O Si O Si O O O O Si Si O O Si O O Si O O Si O O O O O O O Si O O O Si O O O Hf O O O O O Hf O O Hf O O Hf O O O Hf O O O Hf O O O Hf O Hf O O O O O O O O O O O Hf O O Hf Hf Hf O O Hf O O Hf Hf Hf Hf Hf Hf Hf O O O Hf Hf Hf O O O O O O Hf O Ta O Ta O O O O O O Sc O O O Ta O Sc O O O O Ta Sc O Sc Sc O O O O Ta O O O Ta O Sc", "tags": "010010001011001101110100101100110100100110001000000100100001011101101111112212221112112212212112212111222112122222112122222121222111111121111212111111111111111111111111111111111111", "positions_angstrom": [[7.891, 5.193, 6.551], [9.245, 1.934, 10.864], [6.822, 0.282, 8.281], [1.609, 0.13, 8.232], [2.065, 1.479, 10.402], [0.536, 1.276, 6.11], [8.693, 3.921, 7.216], [8.406, 7.182, 8.253], [3.626, 9.264, 12.062], [0.491, 7.145, 8.145], [8.967, 4.725, 10.305], [7.837, 1.83, 10.054], [2.058, 3.404, 5.602], [9.74, 7.282, 9.191], [9.908, 6.013, 10.179], [6.901, 8.646, 10.03], [4.563, 2.6, 8.49], [1.575, 6.673, 13.402], [2.882, 2.208, 16.26], [7.567, 5.25, 10.937], [5.439, 8.671, 7.985], [9.878, 8.207, 11.924], [3.94, 5.146, 5.463], [1.858, 6.798, 5.872], [1.544, 5.144, 13.943], [4.308, 0.776, 6.161], [1.76, 3.543, 13.674], [0.185, 6.964, 12.611], [6.03, 9.64, 9.135], [7.02, 7.79, 6.078], [3.609, 0.766, 16.374], [4.078, 1.359, 12.076], [7.302, 1.797, 8.547], [9.918, 8.468, 10.254], [4.41, 7.724, 5.717], [0.564, 7.515, 6.549], [3.769, 7.72, 11.661], [9.622, 7.086, 5.921], [4.414, 2.258, 5.413], [3.15, 2.356, 11.205], [10.43, 9.519, 12.568], [1.221, 1.483, 9.034], [6.127, 2.892, 8.588], [3.434, 6.524, 6.199], [2.764, 2.907, 14.793], [3.928, 3.719, 7.536], [5.436, 10.142, 5.804], [4.317, 1.161, 7.753], [8.194, 6.815, 6.672], [3.628, 3.622, 5.947], [8.135, 2.38, 7.263], [2.621, 5.879, 17.08], [0.884, 2.815, 6.531], [3.536, 6.479, 7.809], [10.215, 1.435, 9.617], [1.424, 10.497, 6.61], [8.848, 4.271, 8.776], [2.868, 0.084, 5.873], [5.616, 8.594, 6.368], [9.602, 3.526, 11.131], [0.703, 9.109, 6.291], [2.717, 6.703, 12.226], [2.513, 3.427, 12.206], [4.957, 10.355, 10.088], [10.112, 3.799, 6.442], [4.019, 2.944, 9.969], [4.514, 7.031, 8.921], [1.507, 2.741, 8.047], [3.644, 7.751, 10.017], [5.276, 7.153, 11.987], [4.705, 10.435, 11.714], [5.826, 6.33, 9.369], [0.374, 2.738, 13.696], [7.278, 2.991, 20.754], [10.357, 0.353, 23.922], [8.61, 9.737, 23.636], [7.899, 7.99, 19.498], [6.858, 9.415, 25.447], [8.608, 7.013, 23.443], [8.605, 1.764, 23.436], [10.51, 4.641, 19.935], [3.508, 5.898, 21.738], [10.236, 3.094, 21.346], [5.106, 8.267, 25.024], [8.527, 5.566, 19.858], [10.199, 8.3, 21.071], [1.606, 8.269, 25.028], [1.606, 4.49, 23.638], [5.026, 8.58, 19.832], [5.106, 9.738, 23.633], [8.606, 3.014, 25.022], [3.444, 0.592, 21.753], [8.607, 4.488, 23.636], [10.186, 8.404, 18.19], [8.44, 7.063, 21.333], [3.358, 1.722, 25.392], [3.361, 6.973, 25.4], [10.505, 0.581, 21.784], [6.857, 5.602, 23.927], [3.303, 8.432, 21.7], [10.499, 9.856, 19.636], [7.486, 5.586, 17.486], [5.104, 4.49, 23.637], [6.853, 6.974, 25.395], [6.856, 1.722, 25.39], [6.472, 0.288, 15.822], [10.346, 5.873, 18.107], [5.103, 7.014, 23.44], [3.323, 3.056, 21.68], [5.104, 1.764, 23.436], [10.353, 1.721, 25.395], [1.606, 9.739, 23.635], [3.356, 0.353, 23.921], [1.603, 7.016, 23.446], [1.669, 3.442, 19.775], [8.704, 1.747, 21.362], [8.608, 8.266, 25.026], [3.378, 9.803, 20.209], [3.355, 9.415, 25.448], [1.603, 1.766, 23.438], [5.105, 3.014, 25.022], [10.358, 9.413, 25.451], [10.354, 6.971, 25.404], [1.536, 7.307, 21.351], [10.356, 5.604, 23.93], [1.568, 2.003, 21.278], [1.605, 3.017, 25.024], [6.858, 0.351, 23.92], [3.355, 5.605, 23.929], [6.764, 9.782, 20.087], [1.818, 8.566, 19.673], [6.868, 8.436, 21.689], [5.0, 5.541, 18.729], [6.83, 4.163, 19.133], [5.132, 7.274, 21.433], [5.103, 2.017, 21.274], [6.856, 4.163, 25.45], [6.732, 0.651, 21.755], [9.08, 1.324, 12.303], [1.704, 5.999, 19.832], [6.69, 5.898, 21.736], [10.356, 4.162, 25.452], [8.358, 10.09, 16.639], [3.354, 4.163, 25.452], [6.875, 7.012, 11.063], [6.093, 10.201, 12.485], [6.386, 9.589, 14.294], [8.384, 9.814, 14.551], [4.46, 9.449, 14.65], [3.948, 3.167, 17.076], [5.04, 3.48, 19.928], [1.472, 2.234, 17.046], [6.57, 7.802, 14.352], [1.446, 7.246, 18.072], [5.203, 5.666, 15.662], [5.013, 0.68, 19.631], [1.679, 0.578, 19.778], [4.237, 5.085, 17.078], [1.286, 0.025, 14.913], [7.133, 6.216, 15.47], [2.508, 8.739, 17.068], [1.998, 7.796, 14.482], [6.653, 2.784, 17.791], [9.474, 3.17, 18.779], [8.732, 6.907, 18.136], [5.574, 1.172, 17.49], [8.659, 0.138, 20.135], [9.08, 3.41, 14.496], [3.327, 4.492, 20.281], [9.835, 0.444, 17.815], [6.983, -0.239, 18.107], [8.179, 7.953, 16.594], [7.937, 4.919, 14.317], [2.688, 9.42, 15.391], [9.084, 1.536, 15.672], [8.287, 7.715, 12.062], [9.931, 3.899, 16.149], [10.108, 2.374, 17.193], [10.381, 5.841, 21.743], [10.049, 0.439, 13.837]]}, "run_times": ["melt and quench of 2 cells with the learned potential PET-MAD, 64 runs (180 atoms): 2,666 to 7,675 s each on 4 vCPUs (AMD EPYC, Intel Xeon).", "r²SCAN relaxation, 128 runs (180 atoms): 144 to 955 s each on 16 vCPUs (AMD EPYC, Intel Xeon).", "HSE06 single point, 4 runs (180 atoms): 532 to 933 s each on 16 vCPUs (AMD EPYC)."]}